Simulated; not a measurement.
{"formula": "PdGa", "space_group": "P2_13", "property": "sound speeds, the Debye temperature, and rough estimates of the thermal conductivity", "method": {"name": "Christoffel's equation for sound, starting from the crystal as relaxed in LDA", "program": "dft", "run_in": "LDA", "by_quantity": ["Debye temperature, longitudinal speed of sound, transverse speed of sound: LDA, from the elastic constants"], "in_general": "The elastic constants, from strained cells in the ground state's own method, give the speeds and the Debye temperature. Cahill's model gives the conductivity of a glass, and Slack's formula a rough one for the crystal, with no scattering calculated and the anharmonicity guessed from Poisson's ratio. In our test on 51 measured crystals, with r²SCAN's elastic constants, Slack's was typically off by a factor of 2.6, either way. The ground state's own program gives the stresses. Our own scripts fit the elastic constants to them, and apply the published formulas."}, "values": {"longitudinal_sound_speed_of_a_polycrystal_in_km/s": 4.95, "shear_sound_speed_of_a_polycrystal_in_km/s": 2.47, "Debye_mean_of_the_sound_speeds_in_km/s": 2.77, "highest_sound_speed_in_any_direction_in_km/s": 5.0, "lowest_sound_speed_in_any_direction_in_km/s": 2.42, "acoustic_impedance_of_a_polycrystal_in_MRayl": 51.3, "Debye_temperature_from_the_elastic_constants_in_K": 341, "least_lattice_thermal_conductivity_at_300_K_by_Cahill's_model_in_W/(m_K)": 0.85, "lattice_thermal_conductivity_at_300_K_by_Slack's_formula_in_W/(m_K)": null}, "structure": {"cell": {"a": 4.834}, "sites": [["Pd", "4a", 0.3575, 0.3575, 0.3575], ["Ga", "4a", 0.657, 0.657, 0.657]], "relaxed_in": "LDA", "starting_structure": "a measured one from the Crystallography Open Database"}, "notes_on_the_results": {"notes": ["Sound, from the elastic constants by the DFT code's LDA: in a polycrystal 4.95 km/s lengthwise and 2.47 in shear, from a bulk modulus of 170 GPa, a shear modulus of 63.1 GPa and a density of 10.36 g/cm³. Its acoustic impedance is 51.3 MRayl.", "The three waves' speeds in km/s are 5.00, 2.42 and 2.42 along a. Over all directions they range from 2.42 to 5.00.", "Debye temperature: 341 K, from a mean speed of 2.77 km/s, which is over the single crystal's directions and weights the slowest waves most.", "Cahill's model gives 0.85 W/(m K) at 300 K for the conductivity that its lattice would have as a glass, which is roughly the least that it could have.", "In LDA it is a metal, whose electrons carry and scatter heat, so Slack's estimate is left out."]}, "run_times": {"this_calculation": ["LDA relaxation in a fixed cell for the elastic constants, 2 runs (8 atoms, 14×14×14 k-mesh, 4 steps): 85 s to 2.8 min each on 16 vCPUs."]}}